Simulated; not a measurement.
{"formula": "HgBeSe2", "space_group": "I-42d", "property": "point defect", "of": {"defect": "Br on Se's site"}, "method": {"name": "r²SCAN supercell at one k-point, searched from several starting structures in PBEsol, corrected for its size, and set against HSE06's band edges", "program": "VASP 6.6.1, with our DFT code for the band edges and the permittivity, and pydefect 0.10.1 for the correction"}, "notes": ["Charges from +1 to −1 were calculated, in a supercell of 48 atoms whose images lie 10.6 Å apart. There, at one mean-value k-point, away from Γ, VASP relaxed twelve defect structures with PBEsol, and then, with r²SCAN, the best at each charge that the defect held. A relaxation stops, often at its first step in the second functional, once it is predicted to gain under 4 meV more in the first or 8 meV in the second, and that gain is counted. One that runs out of steps may have up to 50 meV left. The size correction (after Kumagai and Oba) uses a static permittivity of 14.3 to 17.9 by axis.", "Only the nearest neighbours are listed, so longer bonds may be left out.", "The remaining notes are on the crystal's structure and ground state.", "The gap in r²SCAN is typically 20 to 30% too narrow, by our tests."], "structure": {"cell": {"a": 5.743, "c": 10.849}, "sites": [["Hg", "4a", 0, 0, 0], ["Be", "4b", 0, 0, 0.5], ["Se", "8d", 0.3128, 0.25, 0.125]], "relaxed_in": "r²SCAN", "starting_structure": "a calculated one from the Alexandria database"}, "values": {"host_band_gap_eV": 1.86, "stable_charges": [1, 0], "transition_levels": [{"charges": "+1/0", "above_valence_band_eV": 1.85, "below_conduction_band_eV": 0.01, "kind": "shallow donor"}], "formation_energy_with_fermi_level_at_valence_band_top_eV": {"+1": -0.52, "0": 1.33, "-1": 3.87}, "formation_energy_with_fermi_level_in_mid_gap_eV": 0.41, "growth_for_these_energies": {"favours_the_defect": "most", "chemical_potentials_from_elements_at_0_K_eV": {"Br": -1.09, "Se": -0.52}, "in_equilibrium_with": ["the phases into which the crystal would decompose, in its place", "elemental Hg", "solid HgSe from the Materials Project", "solid Hg₃Se₂Br₂ (structure by analogy)"]}}, "ground_state": {"method": "r²SCAN", "program": "our DFT code", "energy_above_hull_meV_per_atom": 30, "magnetic_order": "none"}, "notes_on_the_results": {"notes": ["Aligned by the mean electrostatic potential, HSE06's valence-band top lies 0.29 eV below r²SCAN's, and its conduction-band bottom 0.18 eV above r²SCAN's, whose gap is 1.38 eV with the supercell's settings. These values leave out spin–orbit coupling, which narrows the ground state's gap by 0.08 eV. Unless it is said below, a deep level stays put while those edges move, so its depth changes by that edge's shift.", "The level (+1/0) is shallow: no deeper state of its electron was found by a search that began in PBEsol, and a hydrogen-like model with a calculated band mass of 0.16 free-electron masses binds it by under 0.01 eV. No negative state was found to be stable in the gap (though the crossing (+1/−1) lies only 0.33 eV inside the conduction band).", "At a charge of +1, it has 2 Be at 2.33 Å and 2 Hg at 3.09 to 3.15 Å, where Se had 2 Be at 2.25 Å and 2 Hg at 2.67 Å.", "At a charge of −1 it or the atoms near it can rearrange, but the best such structure that was found misses being stable by 0.67 eV where it comes nearest: it has 2 Be at 2.26 to 2.33 Å, where Se had 2 Be at 2.25 Å and 2 Hg at 2.67 Å (of which 2 Hg are now 3.15 Å away), and lies 0.4 Å off the site, and one Hg atom has moved 1.0 Å towards the defect's site.", "These energies put the crystal 30 meV per atom above its competing phases of other formulas, which is within the functional's error, so it is taken as level with them, which narrows the chemical potentials' range or fixes them.", "At a charge of −1 the extra electrons spread widely from each of the search's usual starting structures that settled in PBEsol, whose conduction band lies too low. So four distorted starting structures were relaxed again at a k-point where that band lies 0.38 eV higher. The lowest structure that kept those electrons localised was relaxed in r²SCAN at the usual k-point, and kept them there too.", "Br₂ is taken as no richer than at 1000 K and 1 bar, and all else is at 0 K. With the Fermi level less than 0.52 eV above the valence-band top its energy is below zero, so it would form until it had pushed the Fermi level back."], "on_the_method": {"known_error": "Twenty donors' levels were 0.15 eV from measured ones on average, but the seven deeper than 0.1 eV were 0.4 off and the worst 1.4; formation energies were 0.5 eV off for Schottky and Frenkel pairs, nearly all in halides, and a like calculation of neutral oxygen vacancies was 0.8 eV off."}}, "run_times": {"this_property": ["Our DFT code, r²SCAN single point (8 atoms, 75 k-points): 6 s on 4 vCPUs (AMD EPYC).", "Our DFT code, HSE06 single point with band energies (8 atoms, 75 k-points, bands at 1 k-point): 32 s on 16 vCPUs (AMD EPYC).", "Our DFT code, r²SCAN single point with band energies (8 atoms, 5×5×5 k-mesh, bands at 4 k-points): 8 s on 4 vCPUs (AMD EPYC).", "Our DFT code, r²SCAN DFPT Γ-point phonons, permittivity and Born charges with their ground state (8 atoms, 147 k-points, further k-points of its own for the field's response): 46 s on 16 vCPUs (AMD EPYC).", "pydefect, finite-size charge corrections, 17 runs: 1 to 2 s each on 4 vCPUs, summing to 33 s.", "Its runs, timed or not, include those on the perfect crystal, and any on an element, but not those behind its hull of competing phases."]}}